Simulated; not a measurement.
{"formula": "Y3Pt2Ag", "space_group": "Cmmm", "property": "orbital make-up of the electronic states", "method": {"name": "r²SCAN, with Löwdin's projections of the states", "program": "our DFT code", "known_error": "In our tests on 61 crystals, our DFT code and VASP agreed within 0.05 eV on a centre and 1 point on a share nine times in ten, but another choice of orbitals often changes a share by 10 to 60% of itself, and typically moves a centre by 0.1 eV, or by 0.3 for an early metal's d and 0.7 for a metal's p."}, "notes": ["Our DFT code projects the states on free atoms' orbitals, made orthogonal by Löwdin's method, and our own script averages over energy, so counts and shares are approximate.", "A shell's centre is the mean energy of the middle 80% of its filled states, over all its element's atoms, and its marks are the means around their 10% and 90% points. Its count includes its share of the bonds, so a formally empty shell has one too.", "Energies are from the Fermi level, and states are counted down to −12 eV, or −17 for Y 4d. A shell may have gaps between its marks, so its centre is a mean and needn't be a level. Weight in a distant band can pull a mark far out, and the centre too.", "Densities of states are of both spins, and are converged to about 5%, except beside narrow peaks and in dips. Those at the Fermi level are averaged over about 0.1 eV, so beside a steep edge they take in its tail.", "The rest of the states lies in shells that aren't named, such as most elements' outer s, or in no orbital, as between the atoms. Most metals' empty p shells aren't projected on, so their neighbours' counts and shares take in part of that weight.", "The d shell of Y is wide enough to take in part of the neighbours' states, so its weight in the filled states and at the Fermi level can be too high.", "These states are calculated without spin–orbit coupling, which would split Pt 5d."], "values": {"filled_shells": {"Y 4d": {"electrons_per_atom": 2.1, "centre_eV": -2.64, "lower_mark_eV": -5.1, "upper_mark_eV": -0.3}, "Pt 5d": {"electrons_per_atom": 9.0, "centre_eV": -3.45, "lower_mark_eV": -4.3, "upper_mark_eV": -2.4}, "Ag 4d": {"electrons_per_atom": 9.7, "centre_eV": -5.45, "lower_mark_eV": -5.7, "upper_mark_eV": -4.6}}, "states_at_the_fermi_level_per_eV_per_atom": 0.6, "mean_states_per_eV_per_atom_in_ranges_from_the_fermi_level": {"−1.5 to 0 eV": 0.43, "−0.3 to 0 eV": 0.58, "0 to 0.3 eV": 0.59, "0 to 1.5 eV": 0.8}, "shares_at_the_fermi_level_percent": {"Y 4d": 56, "Pt 5d": 12, "Ag 4d": 2, "the rest": 30}, "states_at_the_fermi_level_per_eV_per_atom_of_its_element": {"Y 4d": 0.67, "Pt 5d": 0.21, "Ag 4d": 0.078}}, "structure": {"cell": {"a": 4.991, "b": 14.878, "c": 3.534}, "sites": [["Y", "2a", 0, 0, 0], ["Y", "4i", 0, 0.3268, 0], ["Pt", "4j", 0, 0.162, 0.5], ["Ag", "2c", 0.5, 0, 0.5]], "relaxed_in": "r²SCAN", "starting_structure": "a calculated one from the Alexandria database"}, "ground_state": {"method": "r²SCAN", "program": "our DFT code", "energy_above_hull_meV_per_atom": 48, "magnetic_order": "none"}, "notes_on_the_results": {"notes": ["Within 1.5 eV of the Fermi level the density of states, per eV and atom and averaged over about 0.1 eV, is highest (1.15) at +1.15 eV. Within 1.5 eV of the Fermi level it is lowest (0.24) at the lower end of that range."]}, "run_times": {"this_property": ["Our DFT code, r²SCAN single point with density of states (6 atoms, 640 k-points, 3,724-point k-mesh for the density of states): 28 s on 16 vCPUs (AMD EPYC)."]}}